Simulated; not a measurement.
{"formula": "SrLa2P2N6", "space_group": "P-1", "property": "orbital make-up of the electronic states", "method": {"name": "r²SCAN, with Löwdin's projections of the states", "program": "our DFT code", "known_error": "In our tests on 61 crystals, our DFT code and VASP agreed within 0.05 eV on a centre and 1 point on a share nine times in ten, but another choice of orbitals often changes a share by 10 to 60% of itself, and typically moves a centre by 0.1 eV, or by 0.3 for an early metal's d and 0.7 for a metal's p."}, "notes": ["Our DFT code projects the states on free atoms' orbitals, made orthogonal by Löwdin's method, and our own script averages over energy, so counts and shares are approximate.", "A shell's centre is the mean energy of the middle 80% of its filled states, over all its element's atoms, and its marks are the means around their 10% and 90% points. Its count includes its share of the bonds, so a formally empty shell has one too.", "What a shell has below the lowest energy that is counted, as in the 2s bands of N, O and F, is left out, so its count can be short.", "Energies are from the valence-band top, and states are counted down to −12 eV. A shell may have gaps between its marks, so its centre is a mean and needn't be a level. Weight in a distant band can pull a mark far out, and the centre too.", "The shares of the highest filled and the lowest empty state are means over any states that are degenerate with them. Those within 0.3 eV can differ, since a flatter band nearby can outweigh that state.", "The rest of the states lies in shells that aren't named, such as most elements' outer s, or in no orbital, as between the atoms. Most metals' empty p shells aren't projected on, so their neighbours' counts and shares take in part of that weight.", "The empty d shell of Sr is projected on for the shares, and not for the counts.", "The d shells of Sr and La are wide enough to take in part of the neighbours' states, so their weight in the filled states can be too high.", "The f shell of La is empty in the free atom, so its count is mixed in from other states, and its weight in the filled states depends much on the projection.", "r²SCAN puts the empty f levels of La too low, so their share of the lowest empty states can be too high.", "The remaining notes are on the crystal's structure and ground state.", "The gap in r²SCAN is typically 20 to 30% too narrow, by our tests."], "values": {"filled_shells": {"La 5d": {"electrons_per_atom": 1.3, "centre_eV": -3.0, "lower_mark_eV": -5.7, "upper_mark_eV": -1.0}, "La 4f": {"electrons_per_atom": 0.2, "centre_eV": -1.95, "lower_mark_eV": -5.0, "upper_mark_eV": -0.4}, "P 3p": {"electrons_per_atom": 1.5, "centre_eV": -4.59, "lower_mark_eV": -5.9, "upper_mark_eV": -3.2}, "N 2p": {"electrons_per_atom": 4.2, "centre_eV": -2.54, "lower_mark_eV": -5.4, "upper_mark_eV": -0.7}}, "shares_within_0.3_eV_of_the_valence_band_top_percent": {"N 2p": 87, "La 5d": 5, "La 4f": 3, "Sr 4d": 2, "P 3p": 1, "the rest": 3}, "shares_within_0.3_eV_of_the_conduction_band_bottom_percent": {"La 5d": 42, "N 2p": 15, "Sr 4d": 7, "La 4f": 5, "P 3p": 3, "the rest": 27}, "shares_of_the_highest_filled_state_percent": {"N 2p": 89, "La 4f": 4, "La 5d": 3, "the rest": 3}, "shares_of_the_lowest_empty_state_percent": {"La 5d": 40, "N 2p": 12, "Sr 4d": 8, "La 4f": 3, "P 3p": 2, "the rest": 36}}, "structure": {"cell": {"a": 5.476, "b": 5.947, "c": 6.585, "alpha": 112.01, "beta": 95.92, "gamma": 115.81}, "sites": [["Sr", "1a", 0, 0, 0], ["La", "2i", 0.2547, 0.4295, 0.6726], ["P", "2i", 0.3324, 0.7738, 0.2626], ["N", "2i", 0.2044, 0.5124, 0.3176], ["N", "2i", 0.207, 0.9748, 0.3478], ["N", "2i", 0.4708, 0.2094, 0.8932]], "relaxed_in": "r²SCAN", "starting_structure": "a calculated one from the Alexandria database"}, "ground_state": {"method": "r²SCAN", "program": "our DFT code", "energy_above_hull_meV_per_atom": 111, "magnetic_order": "none"}, "run_times": {"this_property": ["Our DFT code, r²SCAN single point with density of states, 2 runs (11 atoms, 180 k-points, 1,440-point k-mesh for the density of states): 51 to 53 s each on 16 vCPUs (Intel Xeon).", "Of these, the runs added for the analysis of the shells (methods run: r²SCAN) used 14 vCPU-minutes.", "Of these, the runs added for the analysis of the band edges (methods run: r²SCAN) used 14 vCPU-minutes.", "A calculation may also rest on runs that weren't added for it."]}}